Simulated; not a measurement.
{"formula": "Ba4CoRe2O12", "space_group": "R-3m", "property": "Bader charges", "method": {"name": "r²SCAN+U (U = 2.3 eV on Co), with Bader's analysis of the density", "program": "our DFT code", "known_error": "In our tests on over 100 crystals, our DFT code's and VASP's mean charges of an element differed by 0.01 e in the median, and by about 0.3 e at most, in perchlorates, where our DFT code's match a calculation with all the electrons."}, "notes": ["Sites are numbered by element in the order of the structure's list, and are given only where an element's atoms differ by 0.05 e or more.", "A Bader charge is not an oxidation state: in a salt it's usually smaller, and in an alloy it also counts how the atoms share the space.", "Our own script averages the atoms' charges, and gives any maximum of the density on a bond between two like atoms of a non-metal or metalloid to those atoms.", "The values leave out spin–orbit coupling.", "The remaining notes are on the crystal's structure and ground state.", "In our tests on oxides, the gap in r²SCAN with a U missed measured ones by 0.5 eV on average, and was about as often too wide as too narrow.", "r²SCAN+U can choose the wrong magnetic order, or give one to a crystal that really has none."], "caution": "The crystal's structure or ground state is in some doubt; see the notes after the results.", "structure": {"cell": {"a": 5.715, "c": 27.807}, "sites": [["Ba", "6c", 0, 0, 0.131], ["Ba", "6c", 0, 0, 0.2919], ["Co", "3a", 0, 0, 0], ["Re", "6c", 0, 0, 0.4192], ["O", "18h", 0.1562, 0.8438, 0.4541], ["O", "18h", 0.1567, 0.8433, 0.6229]], "relaxed_in": "r²SCAN+U (U = 2.3 eV on Co)", "starting_structure": "a calculated one from the Materials Project"}, "values": {"mean_charges_e": {"Ba": 1.63, "Co": 1.46, "Re": 3.06, "O": -1.18}, "charges_of_unlike_sites_e": {"O1": -1.11, "O2": -1.24}, "mean_basin_volumes_Å3": {"Ba": 21.4, "Co": 9.1, "Re": 8.5, "O": 12.5}}, "ground_state": {"method": "r²SCAN+U", "program": "our DFT code", "energy_above_hull_meV_per_atom": 0, "magnetic_order": "ferromagnetic", "kind_of_order_is_decided_in_this_method": false}, "notes_on_the_results": {"notes": ["The remaining notes are on the crystal's structure and ground state.", "The magnetic order is undecided, since the lowest states are too close to rank with confidence.", "The gap depends on the order: in r²SCAN+U and on the same k-points, another state, with opposed spins and no net moment, has a gap that is 0.11 eV wider."]}, "run_times": {"this_property": ["Our DFT code, r²SCAN+U single point with Bader charges (19 atoms, 200 k-points, spin-polarised): 23 s on 16 vCPUs (AMD EPYC)."]}}